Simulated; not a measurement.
{"formula": "Fe4CoGe2", "space_group": "R-3m", "property": "relaxed structure and formation energy", "method": {"name": "r²SCAN", "program": "dft", "known_error": "On magnetic metals in our tests, it missed measured formation enthalpies by 0.08 eV per atom and volumes by 2% on average. Its competing phases and elements may have used one too. Put on one zero, their energies agreed within 0.13 meV per atom in nine of ten, but about one magnetic run in fifty ended in another state."}, "notes": ["A learned potential took the relaxation's first steps, and DFT finished it. No distortion of lower symmetry was looked for, except any that an order of spins or orbitals brings, so the crystal may be unstable against one.", "The hull is built from a list of measured and predicted phases of these elements, in the same method. Most of those were relaxed by a learned potential and then loosely by DFT, which in a few left the potential's cell as it was.", "In our tests the cohesive energies of 22 transition metals missed by 0.4 eV per atom on average, and a compound carries its elements' errors in proportion.", "The states at the Fermi level are averaged over about 0.1 eV.", "A label such as Fe1 counts that element's sites, in the structure's order.", "The formation energy is relative to ferromagnetic bcc Fe, ferromagnetic fcc Co (lower in r²SCAN than its usual form) and diamond Ge.", "Our list of phases has no other structure of this formula, so none was compared.", "r²SCAN puts the magnetic metals Cr, Fe and Co too low in energy beside many of their compounds, so one that has been made can seem unstable, most of all where that element is among its competing phases. In our tests, the formation energies of CoSb, Co₂P, Zr₂Co, HfCo₂, FeGe, FeSi and Cr₃Si lay about 0.1 to 0.2 eV per atom above measured ones, but those of Pt's alloys with Cr or Fe (CrPt₃, FePt, FePt₃ and Fe₃Pt) lay about as far below.", "r²SCAN can give a metal moments that are too large, or that the real one lacks, and can choose the wrong order."], "values": {"formation_energy_eV_per_atom": -0.009, "energy_above_hull_meV_per_atom": 100, "cohesive_energy_eV_per_atom": 4.46, "band_gap_eV": 0.0, "states_at_fermi_level_per_eV_per_atom": 0.53, "unenhanced_sommerfeld_coefficient_mJ_per_K2_per_mol_of_atoms": 1.25, "density_g_per_cm3": 8.36, "volume_Å3_per_atom": 12.13, "magnetic_order": "ferromagnetic", "kind_of_order_is_decided_in_this_method": true, "net_moment_μB_per_formula_unit": 11.1, "dimensions_of_bonding": 3, "is_polar": false, "nearest_neighbours_Å": {"Fe–Fe": 2.42, "Fe–Co": 2.44, "Fe–Ge": 2.46}, "neighbours": {"Fe1": "9 Fe (3 at 2.43, 3 at 2.58 and 3 at 2.92 Å), 1 Co at 2.44 Å and 4 Ge (1 at 2.52 and 3 at 2.74 Å)", "Fe2": "7 Fe (1 at 2.42, 3 at 2.43 and 3 at 2.92 Å), 4 Ge (3 at 2.46 and 1 at 2.79 Å) and 3 Co at 2.94 Å", "Co": "8 Fe (2 at 2.44 and 6 at 2.94 Å) and 6 Ge at 2.55 Å", "Ge": "8 Fe at 2.46 to 2.79 Å and 3 Co at 2.55 Å"}, "shortest_distances_of_other_pairs_Å": {"Ge–Ge": 3.1}, "lowest_mixture_of_other_formulas": [{"formula": "Fe3Ge", "space_group": "Pm-3m", "share_of_atoms": 0.667, "formation_energy_eV_per_atom": -0.075, "structure_is_from": "the Materials Project"}, {"formula": "Co2FeGe", "space_group": "Fm-3m", "share_of_atoms": 0.286, "formation_energy_eV_per_atom": -0.205, "structure_is_from": "the Materials Project"}, {"formula": "Ge", "share_of_atoms": 0.048}], "energy_above_that_mixture_meV_per_atom": 100}, "structure": {"cell": {"a": 4.052, "c": 17.918}, "sites": [["Fe", "6c", 0, 0, 0.1363], ["Fe", "6c", 0, 0, 0.4324], ["Co", "3a", 0, 0, 0], ["Ge", "6c", 0, 0, 0.2768]], "relaxed_in": "r²SCAN", "before_relaxation": {"source": "a calculated one from the Alexandria database", "space_group": "R-3m", "cell": {"a": 4.021, "c": 17.953}, "sites": [["Fe", "6c", 0, 0, 0.1403], ["Fe", "6c", 0, 0, 0.4299], ["Co", "3a", 0, 0, 0], ["Ge", "6c", 0, 0, 0.2783]]}}, "run_times": {"relaxation_and_ground_state": ["The learned potential PET-OMat, first guess at the structure, which DFT may not use (7 atoms): 7 s on 4 vCPUs (Intel Xeon).", "r²SCAN single point, 14 runs: from 8 s (7 atoms, 675 k-points, light settings) to 1.8 min (14 atoms, 675 k-points, spin-polarised) on 4 vCPUs, summing to 6.5 min.", "r²SCAN single point, 6 runs (spin-polarised, light settings): from 7 s (14 atoms, 392 k-points) to 63 s (28 atoms, 256 k-points) on 16 vCPUs, summing to 2.4 min.", "r²SCAN relaxation, 3 runs (spin-polarised): from 21 s (7 atoms, 500 k-points, 5 steps) to 90 s (14 atoms, 338 k-points, 6 steps) on 4 vCPUs (Intel Xeon), summing to 2.7 min.", "r²SCAN relaxation (28 atoms, 120 k-points, spin-polarised, 6 steps): 38 s on 16 vCPUs (AMD EPYC).", "r²SCAN single point, 2 runs (7 atoms, 675 k-points, spin-polarised, light settings): 45 s to 2.1 min each on 4 vCPUs (Intel Xeon).", "r²SCAN single point, 5 runs (14 atoms, spin-polarised, light settings): from 55 s to 3.2 min (both of those: 392 k-points) on 16 vCPUs, summing to 10 min.", "r²SCAN single point (14 atoms, 350 k-points, spin-polarised, light settings): 80 s on one H100 GPU.", "r²SCAN single point, with its SCF unconverged, 2 runs (14 atoms, spin-polarised, light settings): 2.0 min (392 k-points) and 4.4 min (350 k-points) on 4 vCPUs (AMD EPYC 9R45).", "r²SCAN single point with band energies (7 atoms, 1,350 k-points, bands at 264 k-points, spin-polarised): 51 s on 4 vCPUs (Intel Xeon Platinum 8375C).", "Together these used 4.9 vCPU-hours and 80 s of an H100."]}}